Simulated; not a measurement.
{"formula": "TlInF4", "space_group": "C2/c", "property": "orbital make-up of the electronic states", "method": {"name": "r²SCAN, with Löwdin's projections of the states", "program": "our DFT code", "known_error": "In our tests on 61 crystals, our DFT code and VASP agreed within 0.05 eV on a centre and 1 point on a share nine times in ten, but another choice of orbitals often changes a share by 10 to 60% of itself, and typically moves a centre by 0.1 eV, or by 0.3 for an early metal's d and 0.7 for a metal's p."}, "notes": ["Our DFT code projects the states on free atoms' orbitals, made orthogonal by Löwdin's method, and our own script averages over energy, so counts and shares are approximate.", "A shell's centre is the mean energy of the middle 80% of its filled states, over all its element's atoms, and its marks are the means around their 10% and 90% points. Its count includes its share of the bonds, so a formally empty shell has one too.", "What a shell has below the lowest energy that is counted, as in the 2s bands of N, O and F, is left out, so its count can be short.", "Energies are from the valence-band top, and states are counted down to −12 eV, or −17 for Tl 6s and In 5s. A shell may have gaps between its marks, so its centre is a mean and needn't be a level. Weight in a distant band can pull a mark far out, and the centre too.", "The shares of the highest filled and the lowest empty state are means over any states that are degenerate with them. Those within 0.3 eV can differ, since a flatter band nearby can outweigh that state.", "The rest of the states lies in shells that aren't named, such as most elements' outer s, or in no orbital, as between the atoms.", "These states are calculated without spin–orbit coupling, which would split In 5p and Tl 6p.", "The remaining notes are on the crystal's structure and ground state.", "Without spin–orbit coupling, the gap in r²SCAN of a halide of Tl or Pb is typically about 10% too narrow."], "caution": "The crystal's structure or ground state is in some doubt; see the notes after the results.", "values": {"filled_shells": {"Tl 6s": {"electrons_per_atom": 1.8, "centre_eV": -1.93, "lower_mark_eV": -4.6, "upper_mark_eV": -0.3}, "Tl 6p": {"electrons_per_atom": 0.4, "centre_eV": -2.92, "lower_mark_eV": -4.4, "upper_mark_eV": -0.7}, "In 5s": {"electrons_per_atom": 0.4, "centre_eV": -5.94, "lower_mark_eV": -6.6, "upper_mark_eV": -3.9}, "In 5p": {"electrons_per_atom": 0.6, "centre_eV": -4.24, "lower_mark_eV": -5.3, "upper_mark_eV": -2.8}, "F 2p": {"electrons_per_atom": 5.6, "centre_eV": -3.19, "lower_mark_eV": -5.0, "upper_mark_eV": -2.2}}, "shares_within_0.3_eV_of_the_valence_band_top_percent": {"Tl 6s": 66, "F 2p": 30, "Tl 6p": 3, "In 5p": 1, "the rest": 1}, "shares_within_0.3_eV_of_the_conduction_band_bottom_percent": {"Tl 6p": 38, "In 5s": 34, "F 2p": 13, "In 5p": 2, "the rest": 13}, "shares_of_the_highest_filled_state_percent": {"Tl 6s": 69, "F 2p": 29, "Tl 6p": 2, "the rest": 1}, "shares_of_the_lowest_empty_state_percent": {"Tl 6p": 41, "In 5s": 33, "F 2p": 12, "the rest": 14}}, "structure": {"cell": {"a": 13.616, "b": 5.344, "c": 5.804, "beta": 107.44}, "sites": [["Tl", "4e", 0, 0.2282, 0.25], ["In", "4c", 0.25, 0.25, 0], ["F", "8f", 0.1054, 0.3861, 0.9438], ["F", "8f", 0.2027, 0.0627, 0.6641]], "relaxed_in": "r²SCAN", "starting_structure": "a calculated one from the Open Quantum Materials Database"}, "ground_state": {"method": "r²SCAN", "program": "our DFT code", "energy_above_hull_meV_per_atom": 0, "magnetic_order": "none"}, "notes_on_the_results": {"notes": ["The remaining notes are on the crystal's structure and ground state.", "Learned potentials relaxed some other structures of this formula and put them higher, and DFT didn't calculate them, so one may still be lower."]}, "run_times": {"this_property": ["Our DFT code, r²SCAN single point with density of states (12 atoms, 5×5×5 k-mesh, 1,210-point k-mesh for the density of states): 14 s on 16 vCPUs (AMD EPYC)."]}}